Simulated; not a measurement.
{"formula": "MgNiRh4Al2", "space_group": "P4/mmm", "property": "Bader charges", "method": {"name": "r²SCAN, with Bader's analysis of the density", "program": "our DFT code", "known_error": "In our tests on over 100 crystals, our DFT code's and VASP's mean charges of an element differed by 0.01 e in the median, and by about 0.3 e at most, in perchlorates, where our DFT code's match a calculation with all the electrons."}, "notes": ["Sites are numbered by element in the order of the structure's list, and are given only where an element's atoms differ by 0.05 e or more.", "A Bader charge is not an oxidation state: in a salt it's usually smaller, and in an alloy it also counts how the atoms share the space.", "Our own script averages the atoms' charges, and gives any maximum of the density on a bond between two like atoms of a non-metal or metalloid to those atoms.", "Electrons between the atoms, as in an electride, count as an atom's unless the density has a maximum there.", "The remaining notes are on the crystal's structure and ground state.", "r²SCAN can give a metal moments that are too large, or that the real one lacks, and can choose the wrong order."], "values": {"mean_charges_e": {"Mg": 1.61, "Ni": 0.27, "Rh": -1.44, "Al": 1.93}, "charges_of_unlike_sites_e": {"Al1": 2.02, "Al2": 1.85}, "mean_basin_volumes_Å3": {"Mg": 4.7, "Ni": 10.4, "Rh": 20.0, "Al": 5.7}}, "structure": {"cell": {"a": 4.222, "c": 5.975}, "sites": [["Mg", "1a", 0, 0, 0], ["Ni", "1d", 0.5, 0.5, 0.5], ["Rh", "4i", 0, 0.5, 0.2583], ["Al", "1b", 0, 0, 0.5], ["Al", "1c", 0.5, 0.5, 0]], "relaxed_in": "r²SCAN", "starting_structure": "a calculated one from the Open Quantum Materials Database"}, "ground_state": {"method": "r²SCAN", "program": "our DFT code", "energy_above_hull_meV_per_atom": 21, "magnetic_order": "ferromagnetic"}, "run_times": {"this_property": ["Our DFT code, r²SCAN single point with Bader charges (8 atoms, 810 k-points, spin-polarised): 51 s on 4 vCPUs (AMD EPYC)."]}}